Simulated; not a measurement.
{"formula": "Mg(BH4)2", "space_group": "P4_2nm", "property": "band gap", "method": {"name": "HSE06, without phonons or spin–orbit coupling, but for the values that name the coupling", "program": "dft"}, "values": {"band_gap_eV": 6.7, "gap_type": "direct", "valence_top_at": "Γ", "conduction_bottom_at": "Γ", "least_direct_gap_eV": 6.7, "band_gap_with_spin_orbit_eV": 6.7}, "structure": {"cell": {"a": 5.79, "c": 5.61}, "sites": [["Mg", "2a", 0, 0, 0], ["B", "4c", 0.2358, 0.2358, 0.2617], ["H", "4c", 0.2253, 0.2253, 0.4759], ["H", "4c", 0.3751, 0.3751, 0.185], ["H", "8d", 0.0476, 0.2986, 0.1888]], "relaxed_in": "r²SCAN", "starting_structure": "a calculated one from the Materials Project"}, "ground_state": {"method": "r²SCAN", "program": "dft", "energy_above_hull_meV_per_atom": 31, "band_gap_eV": 5.86, "magnetic_order": "none"}, "notes_on_the_results": {"notes": ["Spin–orbit coupling doesn't change the gap in r²SCAN on this structure, and so is taken not to change HSE06's.", "The remaining notes are on the crystal's structure and ground state.", "The crystal lies 31 meV per atom above another structure of this formula, one from the Materials Project in space group I-4m2."], "on_the_method": {"known_error": "In our tests on 19 crystals other than halides to which it gave over 6 eV, HSE06 missed the measured gap, mostly an edge of absorption, by 0.65 eV on average, and was usually too narrow."}}, "run_times": {"this_property": ["HSE06 single point with band energies (22 atoms, 36 k-points, bands at 4 k-points): 12 s on 16 vCPUs (AMD EPYC).", "r²SCAN+SOC single point with band energies (22 atoms, 48 k-points, with a search for the band edges over many further k-points): 15 s on 16 vCPUs (AMD EPYC).", "Together these used 7.2 vCPU-minutes.", "Of these, the runs added for a study of the band edges with spin–orbit coupling (methods run: r²SCAN+SOC) used 4.0 vCPU-minutes.", "A calculation may also rest on runs that weren't added for it."]}}